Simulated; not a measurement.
{"formula": "Sr3Cu2Ga4", "space_group": "C2/m", "property": "orbital make-up of the electronic states", "method": {"name": "r²SCAN, with Löwdin's projections of the states", "program": "our DFT code", "known_error": "In our tests on 61 crystals, our DFT code and VASP agreed within 0.05 eV on a centre and 1 point on a share nine times in ten, but another choice of orbitals often changes a share by 10 to 60% of itself, and typically moves a centre by 0.1 eV, or by 0.3 for an early metal's d and 0.7 for a metal's p."}, "notes": ["Our DFT code projects the states on free atoms' orbitals, made orthogonal by Löwdin's method, and our own script averages over energy, so counts and shares are approximate.", "A shell's centre is the mean energy of the middle 80% of its filled states, over all its element's atoms, and its marks are the means around their 10% and 90% points. Its count includes its share of the bonds, so a formally empty shell has one too.", "Energies are from the Fermi level, and states are counted down to −12 eV, or −17 for Ga 4s and Ga 4p. A shell may have gaps between its marks, so its centre is a mean and needn't be a level. Weight in a distant band can pull a mark far out, and the centre too.", "Densities of states are of both spins, and are converged to about 5%, except beside narrow peaks and in dips. Those at the Fermi level are averaged over about 0.1 eV, so beside a steep edge they take in its tail.", "The rest of the states lies in shells that aren't named, such as most elements' outer s, or in no orbital, as between the atoms. Most metals' empty p shells aren't projected on, so their neighbours' counts and shares take in part of that weight.", "The empty d shell of Sr is projected on for the shares, and not for the counts.", "The d shell of Sr is wide enough to take in part of the neighbours' states, so its weight at the Fermi level can be too high."], "values": {"filled_shells": {"Cu 3d": {"electrons_per_atom": 9.7, "centre_eV": -3.16, "lower_mark_eV": -3.6, "upper_mark_eV": -2.6}, "Ga 4s": {"electrons_per_atom": 1.4, "centre_eV": -6.06, "lower_mark_eV": -8.2, "upper_mark_eV": -2.1}, "Ga 4p": {"electrons_per_atom": 2.7, "centre_eV": -1.95, "lower_mark_eV": -5.5, "upper_mark_eV": -0.3}}, "states_at_the_fermi_level_per_eV_per_atom": 0.47, "mean_states_per_eV_per_atom_in_ranges_from_the_fermi_level": {"−1.5 to 0 eV": 0.55, "−0.3 to 0 eV": 0.51, "0 to 0.3 eV": 0.44, "0 to 1.5 eV": 0.45}, "shares_at_the_fermi_level_percent": {"Ga 4p": 52, "Sr 4d": 32, "Cu 3d": 5, "Ga 4s": 3, "the rest": 8}, "states_at_the_fermi_level_per_eV_per_atom_of_its_element": {"Sr 4d": 0.45, "Cu 3d": 0.11, "Ga 4s": 0.033, "Ga 4p": 0.55}}, "structure": {"cell": {"a": 11.516, "b": 4.275, "c": 9.202, "beta": 109.27}, "sites": [["Sr", "2a", 0, 0, 0], ["Sr", "4i", 0.4, 0, 0.3111], ["Cu", "4i", 0.3159, 0, 0.6933], ["Ga", "4i", 0.1556, 0, 0.4284], ["Ga", "4i", 0.2712, 0, 0.9361]], "relaxed_in": "r²SCAN", "starting_structure": "a calculated one from the Alexandria database"}, "ground_state": {"method": "r²SCAN", "program": "our DFT code", "energy_above_hull_meV_per_atom": 54, "magnetic_order": "none"}, "notes_on_the_results": {"notes": ["Within 1.5 eV of the Fermi level the density of states, per eV and atom and averaged over about 0.1 eV, is highest (0.74) at −0.70 eV. Within 1.5 eV of the Fermi level it is lowest (0.39) at +1.05 eV."]}, "run_times": {"this_property": ["Our DFT code, r²SCAN single point with density of states, 2 runs (9 atoms, 324 k-points, 2,312-point k-mesh for the density of states): 35 s each on 16 vCPUs (AMD EPYC).", "Of these, the runs added for the analysis of the shells (methods run: r²SCAN) used 9.3 vCPU-minutes.", "Of these, the runs added for the analysis of the Fermi level (methods run: r²SCAN) used 9.3 vCPU-minutes.", "A calculation may also rest on runs that weren't added for it."]}}